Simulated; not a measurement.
{"material": "amorphous SiO₂/largely crystalline HfO₂ with an oxide layer of 50% Al and 50% Na", "family": "dipole layers between amorphous silica and largely crystalline hafnia", "design": {"dopant": "Na", "codopant": "Al", "share": 50}, "added_cations_1e14_per_cm2": {"Al": 3.63, "Na": 3.63}, "method": "Learned potentials made this structure. NEP89 quenched the two films, and PET-MAD relaxed them, and then, with every mass set to 25 u, melted the middle of the stack at 5000 K, held it at 3200 K for 4.5 ps, cooled it to 1400 K in 9 ps and then to 100 K, and relaxed it. r²SCAN at 500 eV (PAW, Γ point, dipole correction) then relaxed it for up to 12 steps, towards 0.12 eV/Å. Atoms tagged 0 stayed where the potentials put them, and those tagged 2 moved as one body. The undoped stacks' and crystalline oxides' values were calculated beforehand in the DFT code, with the same PAW files. A threshold shift is the vacuum step of a blank, which is the same stack with a layer of HfO₂, less this stack's.", "check_against_measurements": "This method missed its check: for six elements, differences between mean shifts were 0.32 V off, where 0.25 was allowed and predicting no change gives 0.44. That supports a large change's direction, and not its size. The other quantities are unchecked. Measured with Al alone, in other stacks: +40 mV for each 10¹⁴/cm² (Suarez-Segovia et al., IEEE Electron Device Letters), and +0.12 V for 0.56 nm of its oxide (Zheng et al., IEEE Transactions on Electron Devices, 2022). No measured shift was compared for Na.", "limits": "There is no silicon channel, gate metal or fixed charge, and the layer was put at the interface by hand. The potentials have no explicit long-range electrostatics. PET-MAD's energies favour large dipoles more than r²SCAN's do, so it probably exaggerates differences between layers. The slab's free faces can set its gap. The melt's height is fixed by an assumed volume for each oxide, which the added thickness mostly repeats.", "note": "This is one small glass. Its step scatters from glass to glass by 0.6 to 1.2 V, depending on the layer, so only the mean of many is a prediction. A state's shares are as the DFT code divides it among the atoms, and another division would give other shares.", "zero_of_the_shifts": "The blank only adds HfO₂ to HfO₂, which should shift nothing, yet its vacuum step lies 0.26 ± 0.05 V from that of the stack with no layer, for an unknown cause. So the zero of these shifts is unsure by about that much, and those from the blank were mostly more negative than the measured ones.", "threshold_shift_of_all_cells_V": {"mean": -0.811, "standard_error": 0.077, "cells": 125, "mean_from_the_stack_with_no_layer": -0.545}, "r2SCAN": {"vacuum_step_hafnia_less_silica_eV": -0.897, "slab_gap_eV": 3.655, "highest_filled_state_shares": {"O": 0.91, "Si": 0.01, "Hf": 0.07, "Na": 0.01, "Al": 0.01}, "lowest_empty_state_shares": {"O": 0.38, "Si": 0.0, "Hf": 0.62, "Na": 0.0, "Al": 0.0}, "threshold_shift_V": -0.071, "largest_force_left_eV_per_angstrom": 0.101, "dopants": {"Al": {"effective_coordination_number": 4.15, "oxygen_bond_angstrom": 1.795, "share_of_its_oxygens_on_Si": 0.31, "share_of_its_oxygens_on_Hf": 0.69}, "Na": {"effective_coordination_number": 4.2, "oxygen_bond_angstrom": 2.368, "share_of_its_oxygens_on_Si": 0.67, "share_of_its_oxygens_on_Hf": 0.44}}, "Si_O_Si_bridges": 44, "oxygens_on_one_Si": 9, "O_O_bonds": 0}, "structure_from_the_learned_potentials": {"cell_angstrom": [10.5, 10.5, 29.0], "elements": "O O O Si O O Si O O Si Si Si O O Si Si O Si O Si O Si Si Si O O Si O Si O O O Si Si O O Si O O Si O O Si O O O O O O O O O O Si O Si Si O O Si O O O O O O O O Si O O O O Hf Hf O O O O O O O O Hf Hf O O Hf O O O Hf O O O O Hf Hf O O O O Hf O Hf O O O Hf O Hf Hf O O O O O Hf Hf Hf O O O Hf Hf O O Hf O Hf O O O Hf O Hf O O O O Hf O Hf O O Na Na O Al Na Al O O O O O O Al Na Al", "tags": "0110111100111100010000100000110111010111101111010000110011100111100010102121122122212112121111111122221112222122121112211221221112222211211222111111111111111111", "positions_angstrom": [[9.99, 1.163, 5.647], [7.406, 0.59, 11.347], [4.877, 7.701, 13.263], [6.334, 0.602, 7.437], [10.254, 8.644, 9.655], [2.87, 3.735, 13.093], [8.076, 0.103, 12.785], [1.291, 10.074, 11.293], [8.33, 4.993, 8.14], [7.31, 4.896, 9.404], [0.196, 2.002, 9.595], [4.247, 8.91, 10.008], [7.727, 8.555, 10.528], [10.45, 3.231, 10.574], [10.016, 8.405, 8.028], [2.273, 7.023, 7.257], [2.165, 5.665, 6.359], [7.772, 7.068, 11.253], [5.89, 4.426, 8.723], [10.462, 2.546, 6.436], [2.137, 4.033, 8.428], [7.879, 7.685, 6.214], [2.07, 4.916, 12.355], [8.198, 4.75, 6.523], [9.816, 9.944, 7.527], [5.176, 10.099, 6.885], [4.969, 8.501, 7.107], [7.59, 0.715, 6.419], [9.798, 4.337, 16.756], [6.769, 6.221, 10.217], [8.616, 7.689, 7.651], [0.464, 4.912, 12.254], [9.895, 4.803, 10.905], [10.265, 9.851, 10.802], [2.608, 6.528, 8.782], [8.227, 4.105, 10.457], [9.007, 10.452, 6.202], [3.579, 7.844, 11.042], [2.66, 4.943, 10.8], [6.916, 9.939, 10.317], [3.41, 1.19, 11.688], [3.49, 7.952, 6.663], [3.363, 7.757, 12.698], [9.145, 6.281, 11.27], [9.799, 0.723, 10.056], [6.363, 7.905, 15.337], [8.546, 9.016, 5.45], [9.404, 9.776, 12.222], [6.987, 0.029, 8.802], [0.841, 7.789, 7.306], [8.214, 6.169, 5.68], [1.482, 3.083, 6.076], [5.415, 9.646, 10.813], [6.378, 8.139, 13.759], [6.249, 7.796, 6.369], [5.566, 3.624, 7.324], [1.82, 5.235, 9.451], [7.252, 7.173, 12.775], [1.762, 1.621, 9.704], [2.477, 4.132, 6.844], [10.492, 2.224, 8.019], [8.265, 1.339, 13.783], [6.944, 9.63, 13.455], [3.202, 10.022, 9.546], [2.699, 6.3, 12.994], [5.664, 2.043, 7.637], [4.088, 3.887, 6.696], [4.992, 8.235, 8.696], [2.444, 0.511, 10.624], [6.736, 4.058, 6.276], [0.272, 5.514, 9.635], [9.41, 3.754, 6.093], [3.512, 0.334, 21.536], [9.001, 0.079, 19.38], [2.1, 5.59, 22.021], [9.849, 5.947, 19.603], [1.946, 9.127, 19.913], [8.721, 2.092, 23.5], [8.723, 9.088, 23.502], [2.188, 5.632, 19.656], [0.985, 0.341, 21.736], [6.236, 3.842, 21.736], [0.663, 9.092, 23.548], [6.286, 5.271, 17.443], [10.016, 0.34, 23.128], [6.136, 4.522, 15.708], [0.715, 5.056, 16.451], [2.101, 9.09, 22.021], [3.024, 1.196, 14.526], [8.722, 5.592, 23.503], [0.184, 0.68, 18.441], [8.598, 3.99, 19.361], [7.954, 1.964, 19.852], [8.075, 0.397, 17.703], [7.334, 5.56, 19.898], [5.465, 10.152, 18.326], [2.478, 5.623, 17.419], [6.461, 1.472, 18.116], [8.764, 7.335, 21.543], [3.471, 9.088, 23.494], [8.764, 0.336, 21.545], [0.662, 2.092, 23.549], [1.367, 9.516, 17.7], [4.513, 4.954, 18.373], [0.867, 7.195, 19.576], [6.237, 0.343, 21.735], [3.511, 3.838, 21.538], [0.983, 3.84, 21.733], [4.764, 7.34, 23.123], [6.615, 7.299, 17.924], [7.352, 9.092, 22.028], [2.099, 2.092, 22.02], [7.632, 9.086, 19.94], [5.91, 2.091, 23.549], [6.935, 3.513, 18.241], [8.602, 5.283, 17.497], [4.001, 6.685, 16.555], [4.764, 0.34, 23.121], [10.016, 3.84, 23.127], [7.147, 3.078, 14.628], [2.094, 2.202, 19.973], [0.986, 7.34, 21.735], [6.237, 7.342, 21.738], [3.635, 3.564, 19.464], [4.764, 3.84, 23.122], [5.911, 5.59, 23.55], [3.363, 8.986, 17.902], [5.055, 8.401, 16.878], [9.922, 8.627, 18.837], [7.351, 2.092, 22.028], [3.469, 2.089, 23.491], [3.471, 5.592, 23.492], [0.664, 5.59, 23.547], [10.016, 7.34, 23.127], [2.515, 0.817, 17.87], [8.217, 7.302, 19.221], [3.513, 7.336, 21.536], [4.762, 1.93, 19.318], [1.416, 7.339, 17.682], [8.761, 3.839, 21.545], [7.352, 5.591, 22.03], [5.911, 9.093, 23.549], [3.709, 0.042, 19.251], [1.229, 9.809, 15.797], [5.933, 1.699, 16.227], [9.554, 1.013, 15.75], [6.851, 2.693, 11.557], [4.341, 9.816, 15.484], [3.577, 2.146, 13.12], [5.037, 5.366, 13.95], [2.629, 9.974, 14.766], [9.024, 3.431, 15.655], [10.161, 3.299, 18.115], [2.578, 8.933, 13.395], [6.953, 4.138, 13.15], [5.269, 2.045, 13.751], [2.397, 3.533, 17.85], [4.766, 1.013, 15.124], [4.556, 5.976, 9.998], [1.277, 2.158, 18.375]]}, "structure_after_r2SCAN": {"cell_angstrom": [10.5, 10.5, 29.0], "elements": "O O O Si O O Si O O Si Si Si O O Si Si O Si O Si O Si Si Si O O Si O Si O O O Si Si O O Si O O Si O O Si O O O O O O O O O O Si O Si Si O O Si O O O O O O O O Si O O O O Hf Hf O O O O O O O O Hf Hf O O Hf O O O Hf O O O O Hf Hf O O O O Hf O Hf O O O Hf O Hf Hf O O O O O Hf Hf Hf O O O Hf Hf O O Hf O Hf O O O Hf O Hf O O O O Hf O Hf O O Na Na O Al Na Al O O O O O O Al Na Al", "tags": "0110111100111100010000100000110111010111101111010000110011100111100010102121122122212112121111111122221112222122121112211221221112222211211222111111111111111111", "positions_angstrom": [[9.99, 1.163, 5.647], [7.442, 0.526, 11.351], [4.939, 7.566, 13.219], [6.334, 0.602, 7.437], [10.28, 8.601, 9.644], [2.877, 3.604, 13.089], [8.11, -0.021, 12.764], [1.315, 10.041, 11.285], [8.33, 4.993, 8.14], [7.31, 4.896, 9.404], [0.204, 1.964, 9.589], [4.258, 8.883, 10.017], [7.747, 8.521, 10.482], [10.411, 3.173, 10.574], [10.016, 8.405, 8.028], [2.273, 7.023, 7.257], [2.165, 5.665, 6.359], [7.818, 7.043, 11.213], [5.89, 4.426, 8.723], [10.462, 2.546, 6.436], [2.137, 4.033, 8.428], [7.879, 7.685, 6.214], [2.11, 4.812, 12.347], [8.198, 4.75, 6.523], [9.816, 9.944, 7.527], [5.176, 10.099, 6.885], [4.969, 8.501, 7.107], [7.59, 0.715, 6.419], [9.873, 3.979, 16.74], [6.777, 6.218, 10.205], [8.616, 7.689, 7.651], [0.5, 4.849, 12.229], [9.914, 4.76, 10.892], [10.3, 9.8, 10.787], [2.608, 6.528, 8.782], [8.219, 4.094, 10.454], [9.007, 10.452, 6.202], [3.615, 7.778, 11.019], [2.69, 4.884, 10.788], [6.927, 9.904, 10.302], [3.442, 1.137, 11.679], [3.49, 7.952, 6.663], [3.42, 7.639, 12.669], [9.187, 6.253, 11.229], [9.827, 0.668, 10.043], [6.451, 7.711, 15.282], [8.546, 9.016, 5.45], [9.427, 9.661, 12.188], [6.987, 0.029, 8.802], [0.841, 7.789, 7.306], [8.214, 6.169, 5.68], [1.482, 3.083, 6.076], [5.435, 9.608, 10.818], [6.427, 8.021, 13.724], [6.249, 7.796, 6.369], [5.566, 3.624, 7.324], [1.842, 5.224, 9.457], [7.33, 7.1, 12.74], [1.772, 1.597, 9.705], [2.477, 4.132, 6.844], [10.492, 2.224, 8.019], [8.348, 1.161, 13.794], [6.952, 9.529, 13.429], [3.22, 9.995, 9.546], [2.765, 6.183, 12.98], [5.664, 2.043, 7.637], [4.088, 3.887, 6.696], [4.992, 8.235, 8.696], [2.461, 0.484, 10.619], [6.736, 4.058, 6.276], [0.288, 5.463, 9.624], [9.41, 3.754, 6.093], [3.537, -0.149, 21.472], [9.032, -0.395, 19.316], [2.125, 5.108, 21.957], [9.92, 5.473, 19.596], [1.989, 8.661, 19.851], [8.746, 1.61, 23.437], [8.747, 8.605, 23.438], [2.235, 5.143, 19.603], [1.01, -0.141, 21.672], [6.261, 3.36, 21.672], [0.688, 8.609, 23.484], [6.309, 4.882, 17.494], [10.041, -0.142, 23.064], [6.184, 4.201, 15.741], [0.792, 4.67, 16.415], [2.126, 8.608, 21.958], [3.111, 0.987, 14.531], [8.746, 5.11, 23.439], [0.213, 0.238, 18.38], [8.664, 3.541, 19.318], [7.996, 1.488, 19.787], [8.118, -0.045, 17.645], [7.369, 5.108, 19.823], [5.533, 9.732, 18.27], [2.589, 5.193, 17.342], [6.522, 1.066, 18.061], [8.789, 6.853, 21.48], [3.496, 8.606, 23.43], [8.789, -0.146, 21.481], [0.687, 1.609, 23.485], [1.41, 9.074, 17.65], [4.527, 4.522, 18.347], [0.943, 6.721, 19.515], [6.262, -0.139, 21.672], [3.536, 3.355, 21.474], [1.008, 3.358, 21.669], [4.789, 6.858, 23.059], [6.67, 6.903, 17.873], [7.377, 8.609, 21.965], [2.124, 1.609, 21.957], [7.69, 8.609, 19.877], [5.935, 1.608, 23.486], [7.02, 3.092, 18.187], [8.683, 4.917, 17.494], [4.126, 6.292, 16.51], [4.788, -0.143, 23.058], [10.041, 3.358, 23.063], [7.224, 2.844, 14.618], [2.096, 1.765, 19.91], [1.011, 6.858, 21.671], [6.262, 6.86, 21.674], [3.635, 3.113, 19.403], [4.789, 3.358, 23.058], [5.936, 5.108, 23.486], [3.422, 8.578, 17.83], [5.142, 8.052, 16.842], [9.991, 8.156, 18.768], [7.376, 1.609, 21.964], [3.494, 1.606, 23.428], [3.496, 5.11, 23.429], [0.689, 5.107, 23.484], [10.041, 6.857, 23.063], [2.554, 0.377, 17.843], [8.303, 6.834, 19.154], [3.538, 6.854, 21.473], [4.799, 1.501, 19.251], [1.535, 6.897, 17.642], [8.786, 3.357, 21.481], [7.376, 5.109, 21.966], [5.936, 8.61, 23.485], [3.767, -0.398, 19.194], [1.289, 9.486, 15.766], [6.062, 1.344, 16.166], [9.554, 0.663, 15.78], [6.877, 2.634, 11.53], [4.405, 9.554, 15.456], [3.612, 2.017, 13.156], [5.197, 5.256, 14.029], [2.698, 9.769, 14.78], [9.088, 3.108, 15.635], [10.216, 2.883, 18.057], [2.634, 8.82, 13.343], [7.063, 3.978, 13.189], [5.32, 1.874, 13.737], [2.444, 3.078, 17.766], [4.868, 0.74, 15.056], [4.571, 5.95, 9.954], [1.316, 1.711, 18.296]]}, "run_times": ["melt and quench of 2 cells with the learned potential PET-MAD, 64 runs (160 atoms): 2,497 to 6,176 s each on 4 vCPUs (AMD EPYC, Intel Xeon).", "r²SCAN relaxation, 125 runs (160 atoms): 102 to 936 s each on 16 vCPUs (AMD EPYC, Intel Xeon).", "HSE06 single point, 4 runs (160 atoms): 386 to 855 s each on 16 vCPUs (AMD EPYC, Intel Xeon)."]}